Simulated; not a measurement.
{"formula": "Mg2In2Se5", "space_group": "P-3m1", "property": "point defect", "of": {"defect": "In vacancy"}, "method": {"name": "r²SCAN+rVV10 supercell at one k-point, searched from several starting structures in PBEsol, corrected for its size, and set against HSE06's band edges", "program": "VASP 6.6.1, with our DFT code for the band edges and the permittivity, and pydefect 0.10.1 for the correction"}, "notes": ["Charges from +1 to −3 were calculated, in a supercell of 63 atoms whose images lie 10.6 Å apart. There, at one mean-value k-point, away from Γ, VASP relaxed 30 defect structures with PBEsol, and then, with r²SCAN+rVV10, the best at each charge that the defect held. A relaxation stops, often at its first step in the second functional, once it is predicted to gain under 4 meV more in the first or 8 meV in the second, and that gain is counted. One that runs out of steps may have up to 50 meV left. The size correction (after Kumagai and Oba) uses a static permittivity of 9.0 to 13.5 by axis."], "caution": "Some of these results are doubtful; see the notes after them.", "structure": {"cell": {"a": 4.021, "c": 16.431}, "sites": [["Mg", "2d", "1/3", "2/3", 0.0957], ["In", "2d", "1/3", "2/3", 0.6714], ["Se", "1a", 0, 0, 0], ["Se", "2d", "1/3", "2/3", 0.404], ["Se", "2d", "1/3", "2/3", 0.8233]], "relaxed_in": "r²SCAN+rVV10", "starting_structure": "a calculated one, made by putting other elements into a structure from the Materials Project or the Crystallography Open Database and relaxing it with the learned potential PET-OMat"}, "values": {"host_band_gap_eV": 1.45, "stable_charges": [1, -1, -3], "further_charges_may_be_stable": true, "transition_levels": [{"charges": "+1/-1", "above_valence_band_eV": 0.52, "below_conduction_band_eV": 0.92}, {"charges": "-1/-3", "above_valence_band_eV": 1.17, "below_conduction_band_eV": 0.28}], "formation_energy_with_fermi_level_at_valence_band_top_eV": {"+1": 1.45, "0": 2.42, "-1": 2.49, "-2": 3.77, "-3": 4.83}, "formation_energy_with_fermi_level_in_mid_gap_eV": 1.77, "growth_for_these_energies": {"favours_the_defect": "most", "chemical_potentials_from_elements_at_0_K_eV": {"In": -1.64}, "in_equilibrium_with": ["the phases into which the crystal would decompose, in its place", "solid MgSe from the Materials Project", "solid MgIn₂Se₄ from the Materials Project", "solid MgSe₂ from the Materials Project"]}, "opposite_growth": {"chemical_potentials_from_elements_at_0_K_eV": {"In": -0.45}, "in_equilibrium_with": ["the phases into which the crystal would decompose, in its place", "solid MgSe from the Materials Project", "solid MgIn₂Se₄ from the Materials Project", "solid InSe from the Materials Project"], "adds_to_formation_energy_eV": 1.19}, "capture_of_a_carrier": {"charge_before": 0, "captures": "hole", "zero_phonon_line_eV": 0.97, "relaxation_energy_eV": 0.61, "mean_phonon_energy_meV": null, "huang_rhys_factor": null, "classical_barrier_to_nonradiative_capture_eV": null, "emission_peak_if_radiative_eV": null, "emission_width_at_300_K_eV": null}}, "ground_state": {"method": "r²SCAN+rVV10", "program": "our DFT code", "energy_above_hull_meV_per_atom": 11, "magnetic_order": "none"}, "notes_on_the_results": {"notes": ["Aligned by the mean electrostatic potential, HSE06's valence-band top lies 0.27 eV below r²SCAN+rVV10's, and its conduction-band bottom 0.13 eV above r²SCAN+rVV10's, whose gap is 1.05 eV with the supercell's settings. Unless it is said below, a deep level stays put while those edges move, so its depth changes by that edge's shift.", "The level (+1/−1) takes more than one electron at once (negative U), and there the charge 0 lies 0.45 eV higher. The level (−1/−3) takes more than one electron at once (negative U), and there the charge −2 lies 0.11 eV higher.", "At a charge of −3, its 4 nearest Se (at first 2.50 to 2.63 Å away) move by 0.1 to 0.3 Å inwards. At a charge of −1, one Se atom nearby moves 1.6 Å towards the site, and then has 1 Se at 2.40 Å and 2 In at 2.73 Å. At a charge of +1, one Se atom nearby moves 3.3 Å, into the empty site, and then has 3 Se at 2.56 to 2.60 Å.", "These energies put the crystal 11 meV per atom above its competing phases of other formulas, which is within the functional's error, so it is taken as level with them, which narrows the chemical potentials' range or fixes them.", "At a charge of 0 the defect can capture a hole from the valence-band top, which frees 0.97 eV. The atoms then rearrange, by 33.3 amu^½ Å in mass-weighted distance, and give 0.61 eV to phonons, so the emission peaks at 0.36 eV. An atom moves by 1.5 Å or more, so that distance is too long if a like site lies nearer. By the forces that set off that motion, the phonons' mean energy is 3 meV, and so the Huang–Rhys factor is 184. That makes the band 0.11 eV wide at half its height in the cold, and 0.42 eV at 300 K. The two states' parabolas cross 0.05 eV up, which is the classical barrier to capture without light. Any error in HSE06's gap passes into these energies. This capture is at the level (+1/0), 0.97 eV above the valence-band top and 0.47 eV below the conduction-band bottom. That isn't among the levels above, since the state at a charge of 0 misses being stable by 0.45 eV where it comes nearest. In that state, with one unpaired electron, one Se atom nearby moves 1.6 Å towards the site, and then has 1 Se at 2.40 Å and 2 In at 2.73 Å. One pair of parabolas doesn't describe so long a move, so the phonons' energy, the Huang–Rhys factor and the barrier can't be trusted. By these energies so much of what the capture frees goes to phonons that it would hardly give light, so its peak and width are only for information. In our tests in GaN, this method's emission peaks were 0.15 to 0.9 eV too low.", "At a charge of −1 or above, the vacancy's holes can bond the anions around it in many ways. So further starting structures brought those anions together, or moved one towards the empty site. The most promising new structures, if any, were also relaxed in r²SCAN+rVV10, and count where it finds them clearly lower. A still lower one isn't ruled out. That near the conduction-band bottom, and at so high a charge, (−1/−3) may not lie in the gap at all, given the error of the correction for the cell's size.", "With the Fermi level at the valence-band top, Mg on In's site and a distant vacancy of Mg together cost 0.6 eV less, so there this vacancy may turn into such a pair. With the Fermi level at the valence-band top, Se on In's site and a distant vacancy of Se together cost 0.5 eV less, so there this vacancy may turn into such a pair.", "The size correction reaches 1.6 eV, so the energy at a charge of −3 is less sure. No charge more positive than +1 was calculated, though one was stable low in the gap for most such vacancies that we took further, so a level may be missing. At a charge of +1 it has in effect become Se on In's site beside a vacancy of Se. No barrier to that change was calculated, so a plain vacancy may persist, with other levels. Only the nearest neighbours are listed, so longer bonds may be left out.", "The remaining notes are on the crystal's structure and ground state.", "At its size, the gap in r²SCAN+rVV10 is typically 20 to 40% too narrow, by our tests, and can be under half the real one."], "on_the_method": {"known_error": "This sort of defect wasn't checked systematically, but donors' levels deeper than 0.1 eV were 0.4 eV from measured ones on average, and anion vacancies' 0.6 eV; formation energies were 0.5 eV off for Schottky and Frenkel pairs, nearly all in halides, and a like calculation of neutral oxygen vacancies was 0.8 eV off."}}, "run_times": {"this_property": ["Our DFT code, r²SCAN single point, 2 runs (9 atoms): 5 s (72 k-points) and 7 s (225 k-points) on 4 vCPUs.", "Our DFT code, r²SCAN single point with band energies, 2 runs (9 atoms, 72 k-points): 6 s (bands at 4 k-points) and 10 s (bands at 59 k-points) on 4 vCPUs.", "Our DFT code, HSE06 single point (9 atoms, 98 k-points): 62 s on 16 vCPUs (Intel Xeon).", "Our DFT code, r²SCAN single point with band energies (9 atoms, 98 k-points, bands at 4 k-points): 7 s on 4 vCPUs (Intel Xeon 6975P-C).", "Our DFT code, r²SCAN DFPT Γ-point phonons, permittivity and Born charges with their ground state (9 atoms, 144 k-points, 288-point k-mesh for the density and further k-points of its own for the field's response): 3.3 min on 4 vCPUs (AMD EPYC 9R45).", "pydefect, finite-size charge corrections, 34 runs: 2 to 4 s each on 4 vCPUs, summing to 81 s.", "Its runs, timed or not, include those on the perfect crystal, and any on an element, but not those behind its hull of competing phases."]}}